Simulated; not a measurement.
{"formula": "CaRh2Ga2", "space_group": "P4/mbm", "property": "electric field gradients and quadrupole couplings", "method": {"name": "r²SCAN", "program": "dft", "known_error": "In our tests on 74 crystals, 83 quadrupole couplings of various elements lay typically 10% from the measured ones, and within 25% four times in five, though small ones can be far off."}, "notes": ["The gradients are for atoms at rest. Vzz is the tensor's principal value of largest size. A coupling is the size of eQVzz/h, for the isotope's tabulated quadrupole moment Q (Stone, IAEA, INDC(NDS)-0833, 2021)."], "caution": "Some of these results are doubtful; see the notes after them.", "structure": {"cell": {"a": 7.418, "c": 2.918}, "sites": [["Ca", "2a", 0, 0, 0], ["Rh", "4h", 0.1688, 0.6688, 0.5], ["Ga", "4g", 0.3738, 0.8738, 0]], "relaxed_in": "r²SCAN", "starting_structure": "a calculated one from the Open Quantum Materials Database"}, "values": {"sites": {"Ca": {"Vzz_1e21_V_per_m2": 6.88, "asymmetry": 0.0, "isotope": "43Ca", "quadrupole_coupling_size_MHz": 6.79, "highest_NQR_line_MHz": 1.46}, "Rh": {"Vzz_1e21_V_per_m2": -8.35, "asymmetry": 0.14}, "Ga": {"Vzz_1e21_V_per_m2": 4.03, "asymmetry": 0.96, "Vzz_axis": "along c", "isotope": "69Ga", "quadrupole_coupling_size_MHz": 16.7, "highest_NQR_line_MHz": 9.53}}}, "ground_state": {"method": "r²SCAN", "program": "dft", "energy_above_hull_meV_per_atom": 88, "magnetic_order": "none"}, "notes_on_the_results": {"notes": ["By Löwdin's projections, Ga's p orbital along the axis of Vzz holds 0.67 electrons, and the two across it 0.79 each on average. These counts move charge from anions to cations, so they compare only between sites with like neighbours, and to about 0.03 electron. In our tests an imbalance of under 0.2 electron followed the gradient poorly.", "At Ca and Rh, a coarser mesh of k-points may change the gradient by up to a quarter, or by 0.04 × 10²¹ V/m² where it is small.", "Where the asymmetry is near 1, Vzz's sign and axis say little.", "The remaining notes are on the crystal's structure and ground state.", "The crystal lies 88 meV per atom above another structure of this formula, one from OQMD in space group I4/mmm."]}, "run_times": {"this_property": ["r²SCAN single point with electric field gradients (10 atoms, 2,432 k-points): 24 s on 16 vCPUs (Intel Xeon).", "r²SCAN single point with electric field gradients (10 atoms, 1,080 k-points): 59 s on 4 vCPUs (Intel Xeon).", "r²SCAN single point (10 atoms, 550 k-points): 40 s on 4 vCPUs (Intel Xeon).", "Together these used 13 vCPU-minutes."]}}